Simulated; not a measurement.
{"formula": "CoCO3", "space_group": "R-3c", "property": "the elastic constants, and the bulk, shear and Young's moduli, in a hybrid", "method": {"name": "small strains in a hybrid, starting from the crystal as relaxed in B3LYP", "program": "dft", "run_in": "B3LYP", "as_run": ["The DFT code strained the relaxed crystal in B3LYP. Its stresses aren't corrected for its coarse k-mesh, since r²SCAN may not hold this insulator's state."], "by_quantity": ["bulk modulus: B3LYP, Hill's mean"], "in_general": "The crystal is strained slightly along each independent direction, in the hybrid that relaxed it and its own magnetic order. Each cell's atoms are relaxed on a coarse k-mesh, and r²SCAN's change of stress on a fine one corrects for that, except in a magnetic or correlated insulator, or where a strain nearly closes r²SCAN's gap. The moduli are Hill's means at 0 K. The DFT code relaxes the crystal and each strained cell's atoms, and gives the stresses. Our own scripts combine them and fit the constants."}, "caution": "Some of these results are doubtful; see the notes after them.", "structure": {"cell": {"a": 4.695, "c": 15.166}, "sites": [["Co", "6b", 0, 0, 0], ["C", "6a", 0, 0, 0.25], ["O", "18e", 0.2734, 0, 0.25]], "relaxed_in": "B3LYP", "starting_structure": "a measured one from the Crystallography Open Database"}, "values": {"bulk_modulus_in_GPa": 121, "shear_modulus_in_GPa": 56, "Young's_modulus_in_GPa": 147}, "notes_on_the_results": {"notes": ["The DFT code strained the relaxed crystal in B3LYP. Its stresses aren't corrected for its coarse k-mesh, since r²SCAN may not hold this insulator's state.", "Elastic constants in GPa (atoms relaxed under strains of about 1%, x along a and y in the plane of a and b): C₁₁ = 243, C₁₂ = 105, C₁₃ = 71.9, C₃₃ = 151, C₄₄ = 47.0, C₁₄ = 11.1.", "A polycrystal, by Hill's mean: bulk modulus 121 GPa, shear modulus 56.4 GPa, Young's modulus 147 GPa, Poisson's ratio 0.30."]}, "run_times": {"this_calculation": ["B3LYP relaxation in a fixed cell for the elastic constants, 5 runs (10 atoms, 4×4×4 k-mesh, spin-polarised): from 17 s (2 steps) to 66 s (5 steps) on 16 vCPUs (AMD EPYC), summing to 3.4 min."]}}